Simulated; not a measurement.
{"formula": "RbCeZnTe3", "space_group": "Cmcm", "property": "orbital make-up of the electronic states", "method": {"name": "r²SCAN+rVV10, with Löwdin's projections of the states", "program": "our DFT code", "known_error": "In our tests on 61 crystals, our DFT code and VASP agreed within 0.05 eV on a centre and 1 point on a share nine times in ten, but another choice of orbitals often changes a share by 10 to 60% of itself, and typically moves a centre by 0.1 eV, or by 0.3 for an early metal's d and 0.7 for a metal's p."}, "notes": ["Our DFT code projects the states on free atoms' orbitals, made orthogonal by Löwdin's method, and our own script averages over energy, so counts and shares are approximate.", "A shell's centre is the mean energy of the middle 80% of its filled states, over all its element's atoms, and its marks are the means around their 10% and 90% points. Its count includes its share of the bonds, so a formally empty shell has one too.", "In our tests against measurement (in arXiv:1505.05245 and arXiv:2007.11150), r²SCAN put the d states of Zn and Cd 1.6 to 3.2 eV too high.", "Energies are from the valence-band top, and states are counted down to −12 eV, or −17 for Rb 4p, Ce 5d, Zn 3d, Te 5s and Te 5p. A shell may have gaps between its marks, so its centre is a mean and needn't be a level. Weight in a distant band can pull a mark far out, and the centre too.", "The shares of the highest filled and the lowest empty state are means over any states that are degenerate with them. Those within 0.3 eV can differ, since a flatter band nearby can outweigh that state.", "The rest of the states lies in shells that aren't named, such as most elements' outer s, or in no orbital, as between the atoms. Most metals' empty p shells aren't projected on, so their neighbours' counts and shares take in part of that weight.", "The d shell of Ce is wide enough to take in part of the neighbours' states, so its weight in the filled states can be too high.", "These states are calculated without spin–orbit coupling, which would split Ce 4f, Rb 4p and Te 5p.", "The remaining notes are on the crystal's structure and ground state.", "r²SCAN leaves the 4f electron of trivalent Ce at the Fermi level, which can make an insulator a metal. A partly filled 4f shell has several states in r²SCAN, and a calculation can end in one that is up to 0.1 eV per atom above the lowest.", "r²SCAN+rVV10 can choose the wrong magnetic order, or give one to a crystal that really has none."], "caution": "The crystal's structure or ground state is in some doubt; see the notes after the results.", "structure": {"cell": {"a": 4.5, "b": 15.842, "c": 12.011}, "sites": [["Rb", "4c", 0, 0.2546, 0.25], ["Ce", "4a", 0, 0, 0], ["Zn", "4c", 0, 0.5396, 0.25], ["Te", "4c", 0, 0.9363, 0.25], ["Te", "8f", 0, 0.3675, 0.5675]], "relaxed_in": "r²SCAN+rVV10", "starting_structure": "a calculated one from the Open Quantum Materials Database"}, "values": {"filled_shells": {"Rb 4p": {"electrons_per_atom": 6.0, "centre_eV": -11.65, "lower_mark_eV": -11.9, "upper_mark_eV": -11.2}, "Ce 5d": {"electrons_per_atom": 1.9, "centre_eV": null, "lower_mark_eV": null, "upper_mark_eV": -1.7}, "Ce 4f": {"electrons_per_atom": 1.3, "centre_eV": -0.18, "lower_mark_eV": -1.5, "upper_mark_eV": 0.0}, "Zn 3d": {"electrons_per_atom": 10.0, "centre_eV": -7.46, "lower_mark_eV": -7.5, "upper_mark_eV": -7.4}, "Te 5s": {"electrons_per_atom": 1.8, "centre_eV": -10.91, "lower_mark_eV": -11.7, "upper_mark_eV": -9.2}, "Te 5p": {"electrons_per_atom": 4.8, "centre_eV": -2.31, "lower_mark_eV": -4.0, "upper_mark_eV": -1.3}}, "shares_within_0.3_eV_of_the_valence_band_top_percent": {"Ce 4f": 99}, "shares_within_0.3_eV_of_the_conduction_band_bottom_percent": {"Ce 4f": 91, "Te 5p": 3, "Ce 5d": 3, "the rest": 3}, "shares_of_the_highest_filled_state_percent": {"Ce 4f": 100}, "shares_of_the_lowest_empty_state_percent": {"Ce 4f": 90, "Ce 5d": 6, "Te 5p": 2, "the rest": 2}}, "ground_state": {"method": "r²SCAN+rVV10", "program": "our DFT code", "energy_above_hull_meV_per_atom": 6, "magnetic_order": "antiferromagnetic", "kind_of_order_is_decided_in_this_method": false}, "notes_on_the_results": {"notes": ["Part of Ce 5d lies far down, among the s bands, which pull its lower mark down to −9.9 eV, and can pull its centre too, which comes out at −3.24 eV, so neither is given as a value.", "The highest energy at which Rb 4p holds most of the states is −11.45 eV, with no empty range between that and the next filled states.", "The remaining notes are on the crystal's structure and ground state.", "The magnetic order is undecided, since the states that were compared may fill their orbitals differently.", "Beside the open 4f shell of trivalent Ce, the gap in r²SCAN+rVV10 usually opens at the 4f levels, and one of this size was typically a third of HSE06's in our tests."]}, "run_times": {"this_property": ["Our DFT code, r²SCAN+rVV10 single point with density of states (24 atoms, 36 k-points, 245-point k-mesh for the density of states, spin-polarised): 9.5 min on 16 vCPUs (Intel Xeon)."]}}